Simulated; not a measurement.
{"material": "amorphous Ta₇₁Sc₂₉ oxide", "family": "amorphous high-κ oxides", "design": {"base": "Ta", "second": "Sc", "second_percent": 29, "third": null, "third_percent": 0, "fourth": null, "fourth_percent": 0, "nitrogen": 0}, "nominal_atomic_percent": {"O": 68.85, "Sc": 9.03, "Ta": 22.12}, "method": "One cell of this glass, which learned potentials quenched from the melt and DFT then relaxed. One cell's values scatter about the glass's. Springs kept the hot anions from pairing. So fast a quench leaves more disorder than a real glass has, and the composition may really crystallise or unmix. VASP then calculated the cells in r²SCAN+rVV10 at one k-point, without spin. A cell counts as relaxed if no force is over 0.15 eV/Å. A learned potential proposes how the ions follow a strain or a field, and directions in which it slides are pinned. That can leave one cell's modulus a fifth too high. The moduli are Voigt's averages, an upper bound. Neighbours are counted within 1.32 times the cation's usual distance to its three nearest anions, and their means are over the cations. The mean bond length averages each kind of bond's median. The formation energy is from the elements' crystals and molecules, whose runs had their own cutoff and k-meshes, with no correction. The electrons' responses are plain r²SCAN's. The spectrum is of independent electrons on a finer mesh, with the empty bands raised by HSE06's shift. Tauc's line is fitted where α is 30,000 to 200,000 per cm, and no gap is given where it ends well below the cells' lowest transitions. The index is at 633 nm, from ε∞ in a finite field, with that spectrum's dispersion.", "check_against_measurements": {"summary": "Against measurements on dense films and bulk glasses of oxides and oxynitrides, this method's mean error, and its root-mean-square error in a change, were: density 1% low and 5% (45 cases); Young's modulus 18% low and 21% (29 cases); index 1% high and 3% (34 cases); dielectric constant κ 3% low and 37% (76 cases); Tauc gap 13% low and 23% (31 cases, and 1 with no value). Over amorphous materials of all sorts, they were 1% high and 2% for 50 bond lengths, and 1% high and 13% for 53 coordination numbers. No formation energy or thermal conductivity was compared.", "properties": {"density": {"bar": "met", "least_change_taken_as_resolved": "12%"}, "Young's modulus": {"bar": "missed, with an error in a change of 21% (23% among films), against a bar of 11% and 64% for predicting no change", "least_change_taken_as_resolved": "26%"}, "refractive index": {"bar": "missed, with an error in a change of 4.1% among films, against a bar of 3.5% and 19% for predicting no change", "least_change_taken_as_resolved": "7%"}, "dielectric constant κ": {"bar": "missed, with an error in a change of 37% (45% among films), against a bar of 15% and 90% for predicting no change", "least_change_taken_as_resolved": "57%"}, "Tauc gap": {"bar": "missed, with an error in a change of 23%, against a bar of 9% and 39% for predicting no change", "least_change_taken_as_resolved": "26%"}, "mean bond length": {"bar": "missed, with an error in a change of 2.7% among films, against a bar of 2% and 22% for predicting no change", "least_change_taken_as_resolved": "4%"}, "mean coordination number": {"bar": "missed, with an error in a change of 13% (15% among films), against a bar of 10% and 69% for predicting no change", "least_change_taken_as_resolved": "17%"}}}, "atoms_in_the_cell": {"O": 66, "Sc": 9, "Ta": 21}, "density_g_per_cm3": 7.114, "youngs_modulus_gpa": 104.804, "mean_coordination": 6.033, "mean_bond_length_angstrom": 2.034, "formation_energy_ev_per_atom": -3.239, "static_dielectric_constant": 19.12, "refractive_index": 2.116, "tauc_gap_ev": 4.815, "bulk_modulus_gpa": 93.534, "shear_modulus_gpa": 39.902, "electronic_dielectric_constant": 4.305, "hse06_gap_between_levels_at_gamma_ev": 4.786, "failures": [], "structure_from_the_learned_potential": {"cubic_cell_side_angstrom": 10.755, "positions_angstrom": {"O": [[8.074, 6.299, 4.059], [4.219, 6.701, 2.186], [1.35, 0.055, 0.386], [3.912, 5.81, 10.638], [9.942, 9.14, 3.212], [8.413, 3.731, 10.739], [8.607, 6.42, 9.998], [6.384, 1.175, 9.634], [4.488, 2.622, 8.011], [5.616, 3.298, 5.487], [6.767, 9.135, 9.289], [9.414, 1.1, 0.393], [4.473, 9.616, 4.056], [3.598, 0.537, 8.771], [7.659, 8.367, 1.395], [5.261, 6.844, 4.53], [2.342, 1.587, 5.102], [1.177, 9.747, 8.789], [2.389, 4.719, 8.944], [5.694, 3.863, 9.705], [2.623, 2.378, 10.065], [7.537, 2.041, 7.277], [6.564, 5.531, 0.921], [10.398, 4.564, 9.101], [0.087, 1.641, 8.934], [2.716, 10.251, 6.625], [8.913, 10.248, 8.986], [1.702, 7.412, 2.57], [0.184, 6.188, 4.869], [3.718, 8.673, 8.921], [5.826, 8.239, 6.486], [0.705, 3.433, 0.274], [9.206, 4.468, 6.009], [0.863, 6.312, 0.094], [5.11, 4.228, 3.252], [10.708, 9.562, 5.999], [9.459, 1.125, 3.14], [4.35, 3.126, 0.856], [2.613, 8.525, 0.49], [5.573, 10.55, 7.406], [7.538, 8.723, 4.395], [9.681, 6.443, 2.107], [2.161, 9.89, 3.213], [10.182, 9.129, 0.271], [5.723, 6.512, 8.784], [6.451, 5.426, 6.143], [7.833, 3.37, 4.393], [9.711, 3.849, 2.164], [3.717, 5.284, 6.687], [10.135, 1.491, 5.772], [8.515, 7.178, 6.865], [0.805, 7.047, 7.397], [4.146, 0.343, 0.309], [2.926, 5.619, 4.405], [2.242, 1.709, 2.485], [7.944, 10.295, 6.455], [7.119, 0.757, 4.356], [2.552, 4.727, 1.812], [7.031, 2.394, 2.077], [7.868, 4.62, 8.069], [0.569, 3.64, 4.22], [4.667, 1.002, 5.343], [1.98, 2.283, 7.388], [2.417, 7.837, 5.671], [4.759, 1.371, 2.85], [0.852, 4.354, 6.822]], "Sc": [[3.398, 7.886, 3.775], [9.64, 4.847, 3.926], [8.46, 8.426, 10.34], [6.017, 10.099, 5.357], [9.777, 5.666, 7.564], [9.229, 10.649, 4.816], [4.268, 4.938, 8.63], [10.073, 5.081, 0.453], [0.821, 9.179, 1.893]], "Ta": [[10.484, 0.11, 9.925], [7.331, 4.907, 9.892], [2.41, 6.632, 0.967], [5.432, 8.291, 8.344], [3.542, 1.203, 6.944], [8.879, 2.208, 1.81], [4.72, 5.137, 5.015], [2.869, 10.081, 10.156], [1.669, 5.992, 5.872], [3.343, 0.512, 3.751], [4.715, 1.966, 9.887], [8.649, 7.82, 2.835], [0.787, 2.626, 5.694], [6.169, 2.258, 3.813], [1.317, 8.956, 6.97], [2.358, 2.974, 1.159], [7.235, 7.168, 5.574], [1.131, 3.39, 8.97], [7.486, 3.69, 6.318], [7.318, 0.293, 8.064], [4.874, 5.074, 1.453]]}}, "structure_relaxed_by_dft": {"cubic_cell_side_angstrom": 10.708, "positions_angstrom": {"O": [[8.059, 6.275, 4.025], [4.213, 6.627, 2.169], [1.339, 0.081, 0.374], [3.907, 5.77, 10.573], [9.861, 9.15, 3.189], [8.379, 3.721, 0.008], [8.575, 6.411, 9.936], [6.379, 1.17, 9.608], [4.51, 2.649, 8.025], [5.553, 3.275, 5.494], [6.705, 9.115, 9.226], [9.363, 1.107, 0.367], [4.475, 9.552, 4.009], [3.617, 0.541, 8.751], [7.569, 8.384, 1.357], [5.258, 6.805, 4.491], [2.386, 1.602, 5.094], [1.186, 9.739, 8.742], [2.378, 4.711, 8.91], [5.648, 3.861, 9.803], [2.601, 2.371, 10.034], [7.505, 2.008, 7.241], [6.582, 5.55, 0.964], [10.336, 4.569, 9.079], [0.065, 1.651, 8.832], [2.751, 10.222, 6.568], [8.882, 10.175, 8.927], [1.692, 7.357, 2.559], [0.185, 6.166, 4.882], [3.653, 8.604, 8.828], [5.787, 8.196, 6.461], [0.646, 3.395, 0.277], [9.169, 4.434, 6.004], [0.87, 6.315, 0.058], [5.094, 4.192, 3.227], [10.696, 9.521, 5.959], [9.431, 1.187, 3.104], [4.288, 3.068, 0.908], [2.641, 8.484, 0.505], [5.517, 10.553, 7.339], [7.474, 8.684, 4.364], [9.647, 6.52, 2.032], [2.136, 9.81, 3.208], [10.143, 9.089, 0.251], [5.727, 6.445, 8.77], [6.4, 5.399, 6.129], [7.759, 3.371, 4.377], [9.665, 3.909, 2.177], [3.672, 5.254, 6.655], [10.085, 1.482, 5.755], [8.463, 7.147, 6.853], [0.82, 7.023, 7.389], [4.13, 0.317, 0.334], [2.906, 5.588, 4.364], [2.205, 1.666, 2.512], [7.907, 10.224, 6.417], [7.117, 0.734, 4.304], [2.499, 4.7, 1.794], [6.99, 2.382, 2.064], [7.805, 4.571, 8.055], [0.615, 3.628, 4.228], [4.699, 1.008, 5.263], [2.031, 2.283, 7.365], [2.446, 7.79, 5.655], [4.742, 1.329, 2.8], [0.846, 4.32, 6.833]], "Sc": [[3.392, 7.842, 3.739], [9.615, 4.821, 3.963], [8.411, 8.417, 10.277], [5.999, 10.041, 5.311], [9.74, 5.659, 7.542], [9.19, 10.626, 4.76], [4.251, 4.861, 8.581], [10.029, 5.118, 0.458], [0.79, 9.11, 1.893]], "Ta": [[10.438, 0.124, 9.867], [7.295, 4.914, 9.871], [2.418, 6.584, 0.955], [5.387, 8.214, 8.306], [3.597, 1.204, 6.916], [8.837, 2.264, 1.765], [4.694, 5.098, 4.97], [2.846, 10.021, 10.108], [1.69, 5.947, 5.878], [3.325, 0.49, 3.725], [4.706, 1.932, 9.903], [8.562, 7.826, 2.794], [0.808, 2.597, 5.702], [6.116, 2.227, 3.804], [1.348, 8.919, 6.938], [2.296, 2.937, 1.179], [7.195, 7.122, 5.541], [1.114, 3.373, 8.946], [7.438, 3.67, 6.307], [7.281, 0.271, 8.026], [4.883, 5.009, 1.402]]}}, "run_times": ["melt and quench on the learned potential PET-MAD-S 1.6 (with VASP's single points, to correct its pressure), 6 runs (96 to 103 atoms): 5,459 to 7,252 s each on 4 vCPUs (AMD EPYC).", "r²SCAN+rVV10 relaxation in VASP, 6 runs (96 to 103 atoms): 519 to 4,183 s each on 16 vCPUs (AMD EPYC).", "r²SCAN response to a field in VASP, 4 runs (96 to 103 atoms): 1,844 to 2,942 s each on 16 vCPUs (AMD EPYC, Intel Xeon).", "r²SCAN+rVV10 force constants in VASP, 4 runs (96 to 103 atoms): 585 to 841 s each on 16 vCPUs (AMD EPYC, Intel Xeon).", "r²SCAN+rVV10 elastic constants in VASP, 6 runs (96 to 103 atoms): 1,205 to 1,713 s each on 16 vCPUs (AMD EPYC).", "HSE06 levels in VASP, 4 runs (96 to 103 atoms): 282 to 415 s each on 16 vCPUs (AMD EPYC, Intel Xeon).", "r²SCAN optical spectrum in VASP, 4 runs (96 to 103 atoms): 720 to 1,182 s each on 16 vCPUs (AMD EPYC)."]}